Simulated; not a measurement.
{"formula": "C2H6N8O4", "space_group": "P-1", "property": "relaxed structure and formation energy", "method": {"name": "r²SCAN+rVV10", "program": "dft", "known_error": "On molecular and organic crystals with hydrogen in our tests, none with a Hubbard U, it put 14 formation energies 0.1 eV per atom below their measured enthalpies, and made volumes 5% too small, on average. Its competing phases and elements may have used any of our builds. Put on one zero, their energies agreed within 0.13 meV per atom in nine of ten, but about one magnetic run in fifty ended in another state."}, "notes": ["The hull is built from a list of measured and predicted phases of these elements, in the same method. Most of those were relaxed by a learned potential and then loosely by DFT, which in a few left the potential's cell as it was.", "The formation energy leaves out zero-point energy, which matters with so much hydrogen, and in our tests those of compounds rich in N–H bonds lay 0.06 to 0.19 eV per atom below their measured enthalpies.", "The cohesive energy is relative to free atoms, and not to free molecules.", "An organic compound can lie far above the hull and still keep, since its bonds change only over high barriers.", "The groups are judged by their atoms' distances, and leave out bonds to metals.", "A label such as C1 counts that element's sites, in the structure's order.", "The formation energy is relative to graphite, H₂ molecules, O₂ molecules and N₂ molecules.", "In a crystal of molecules, the gap in r²SCAN+rVV10 was typically 35 to 45% narrower than by G₀W₀ in our tests."], "values": {"formation_energy_eV_per_atom": -0.069, "energy_above_hull_meV_per_atom": 570, "cohesive_energy_eV_per_atom": 4.03, "band_gap_eV": 2.87, "gap_is_direct": false, "least_direct_gap_eV": 2.89, "density_g_per_cm3": 1.75, "volume_Å3_per_atom": 9.76, "magnetic_order": "none", "covalent_groups_of_non_metals_per_formula_unit": {"C2H6N5": 1, "N3O4": 1}, "dimensions_of_bonding": 0, "is_polar": false, "nearest_neighbours_Å": {"H–N": 1.01, "C–H": 1.09, "O–N": 1.21, "N–N": 1.29, "C–N": 1.32}, "neighbours": {"C1": "3 N (1 at 1.32, 1 at 1.34 and 1 at 1.36 Å)", "C2": "3 H at 1.09 Å and 1 N at 1.45 Å", "H1 and H2": "1 N at 1.02 to 1.04 Å, facing 1 O at 1.76 to 1.94 Å (N–H···O 172 to 173°)", "H3, H5 and H6": "1 C at 1.09 Å", "H4": "1 N at 1.01 Å, facing 1 O at 2.02 Å (N–H···O 161°)", "O1, O2, O3 and O4": "1 N at 1.21 to 1.27 Å", "N1": "1 H at 1.04 Å, 1 N at 1.33 Å and 1 C at 1.36 Å (N–N–C 110°)", "N2": "1 N at 1.33 Å and 1 C at 1.34 Å (N–N–C 103°)", "N3 and N7": "2 N at 1.29 to 1.38 Å (103 to 117° apart)", "N4": "2 N at 1.29 and 1.33 Å and 1 C at 1.45 Å", "N5": "2 H at 1.01 and 1.02 Å (120° apart) and 1 C at 1.32 Å", "N6 and N8": "2 O at 1.21 to 1.27 Å and 1 N at 1.35 to 1.38 Å"}, "lowest_mixture_of_other_formulas": [{"formula": "NH4HCO3", "space_group": "Pccn", "share_of_atoms": 0.5, "formation_energy_eV_per_atom": -0.965, "structure_is_from": "the Materials Project"}, {"formula": "N2", "space_group": "P4_2/mnm", "share_of_atoms": 0.3, "formation_energy_eV_per_atom": -0.047, "structure_is_from": "the Materials Project"}, {"formula": "C3H3O3N3", "space_group": "C2/c", "share_of_atoms": 0.2, "formation_energy_eV_per_atom": -0.711, "structure_is_from": "the Materials Project"}], "energy_above_that_mixture_meV_per_atom": 570}, "measured": ["Measured at 150 K: a = 6.657 Å, b = 7.264 Å, c = 9.818 Å, α = 110.74°, β = 97.59° and γ = 105.95° (Dalton Transactions, 2009; COD 7000351). The relaxed volume is 5.4% smaller. In the measured cell, the relaxed fractional coordinates put every atom but H within 0.10 Å of its measured place, and every H within 0.26 Å. A measured place of H is often rough, above all where it was found with X-rays, which hardly see H and put it too near the atom that it is bonded to.", "Measured: volume 10.32 Å³/atom (150 K, diffraction)."], "structure": {"cell": {"a": 6.451, "b": 7.192, "c": 9.619, "alpha": 110.96, "beta": 95.98, "gamma": 105.98}, "sites": [["C", "2i", 0.067, 0.4278, 0.2891], ["C", "2i", 0.2986, 0.8305, 0.0683], ["H", "2i", 0.0805, 0.1501, 0.3288], ["H", "2i", 0.2004, 0.7397, 0.4169], ["H", "2i", 0.2083, 0.7581, 0.1355], ["H", "2i", 0.2709, 0.5804, 0.5029], ["H", "2i", 0.3561, 1.0019, 0.1239], ["H", "2i", 0.4355, 0.7715, 0.046], ["O", "2i", 0.1706, -0.0004, 0.4152], ["O", "2i", 0.3797, 0.0669, 0.6314], ["O", "2i", 0.4515, 0.6601, 0.713], ["O", "2i", 0.4904, 0.4526, 0.8237], ["N", "2i", 0.0219, 0.2204, 0.2634], ["N", "2i", 0.0434, 0.5637, 0.8332], ["N", "2i", 0.1164, 0.9011, 0.8719], ["N", "2i", 0.1491, 0.7664, 0.9232], ["N", "2i", 0.1957, 0.5945, 0.411], ["N", "2i", 0.2873, 0.1265, 0.5469], ["N", "2i", 0.2968, 0.3263, 0.574], ["N", "2i", 0.4223, 0.4814, 0.7135]], "relaxed_in": "r²SCAN+rVV10", "before_relaxation": {"source": "a measured one from the Crystallography Open Database", "space_group": "P-1", "cell": {"a": 6.657, "b": 7.264, "c": 9.818, "alpha": 110.74, "beta": 97.59, "gamma": 105.95}, "sites": [["C", "2i", 0.0663, 0.4325, 0.2892], ["C", "2i", 0.29, 0.8254, 0.0679], ["H", "2i", 0.077, 0.169, 0.323], ["H", "2i", 0.196, 0.723, 0.415], ["H", "2i", 0.208, 0.765, 0.125], ["H", "2i", 0.252, 0.575, 0.491], ["H", "2i", 0.345, 0.979, 0.114], ["H", "2i", 0.402, 0.768, 0.057], ["O", "2i", 0.1692, 0.0068, 0.4151], ["O", "2i", 0.3692, 0.0727, 0.6318], ["O", "2i", 0.4479, 0.6632, 0.7191], ["O", "2i", 0.4916, 0.4518, 0.8209], ["N", "2i", 0.025, 0.2293, 0.2645], ["N", "2i", 0.0404, 0.559, 0.8308], ["N", "2i", 0.1117, 0.8964, 0.8719], ["N", "2i", 0.1442, 0.7619, 0.9216], ["N", "2i", 0.1941, 0.5974, 0.4125], ["N", "2i", 0.284, 0.1338, 0.5478], ["N", "2i", 0.2979, 0.333, 0.5738], ["N", "2i", 0.422, 0.4854, 0.7157]]}}, "notes_on_the_results": {"notes": ["DFT reaches this structure both by itself and after a learned potential has taken the relaxation's first steps. No distortion of lower symmetry was looked for, except any that an order of spins or orbitals brings, so the crystal may be unstable against one.", "Its volume ends 5% smaller than in the measured structure from which it began. The calculation leaves out thermal and zero-point expansion.", "The strongest bonds, judged by their lengths, form separate C₂H₆N₅ and N₃O₄ groups, and the shortest contact between those is H–O at 1.76 Å. Between atoms other than H it is O–N at 2.79 Å.", "Another structure of this formula, in space group C2/m, made of separate C₂O₂N₈ and H₃O groups, lies 130 meV per atom below the crystal. That structure has a formation energy of −0.199 eV per atom and 8.6 Å³ per atom, and is listed with 20 atoms in its primitive cell. On its own mesh of k-points, that structure's gap is 3.3 eV in r²SCAN+rVV10.", "The relaxed crystal is itself among the listed phases, and the Materials Project or the COD lists a sample in its space group.", "No moments survive from a start with parallel spins.", "The band gap is indirect, from the zone-boundary point k = (0.5, 0, −0.5) to the zone-boundary point k = (0.5, −0.5, 0.5). The least direct gap lies at the zone-boundary point k = (0.5, −0.5, 0.5). Here k is in the reciprocal axes of the conventional cell."]}, "run_times": {"relaxation_and_ground_state": ["The learned potential PET-MAD, first guess at the structure, which DFT may not use (40 atoms): 18 s on 4 vCPUs (Intel Xeon).", "r²SCAN+rVV10 single point, 2 runs (40 atoms, 24 k-points, spin-polarised): 10 to 16 s each on 16 vCPUs (Intel Xeon).", "r²SCAN+rVV10 relaxation, 3 runs (40 atoms): from 18 s (18 k-points, 13 steps) to 33 s (24 k-points, 15 steps) on 16 vCPUs (Intel Xeon), summing to 75 s.", "r²SCAN+rVV10 single point with band energies, 2 runs (40 atoms, 24 k-points): 10 s (bands at 114 k-points) and 11 s (bands at 44 k-points) on 16 vCPUs.", "Together these used 34 vCPU-minutes."]}}